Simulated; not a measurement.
{"series": "Al(CH3O)I* → AlI* + CH3O*, on the clean faces of conductors", "what_changes": "the face", "about": "These values are gathered from the members' own records, and the series may have further members that aren't given here. A pair of members is compared in the methods that have both. The methods disagree on it if two put it in opposite orders, each by more than any stated margin, and it's otherwise too close to tell if one is within that margin. Signs are counted likewise. A percentage is null where the mean size is within the margin. Agreement between methods doesn't show that they're right.", "quantities": [{"quantity": "the reaction's energy, in eV", "methods_and_checks": ["Plane-wave PAW DFT. rev-vdW-DF2 made the structures and vibrations, from starts that learned potentials proposed, and r²SCAN+rVV10, optB88-vdW and RPBE are single points on those structures. optB88-vdW is close kin to rev-vdW-DF2, so their agreement shows little, and RPBE has no dispersion, so it binds large fragments too weakly. A star marks what is adsorbed. Each fragment is alone in its cell on a clean face, where a film that grows is crowded and rough. Energies are electronic, with no zero-point energy unless they say so. Against 9 binding energies of H, O and small molecules on Ru, Rh and Ir, derived from measurements, the mean absolute error was 0.33 eV (29% of the mean size) in rev-vdW-DF2, 0.49 (43%) in r²SCAN+rVV10, 0.33 (29%) in optB88-vdW and 0.29 (25%) in RPBE. In rev-vdW-DF2, all of them were too strong. RPBE's error is mostly that of NH₃ and two alkanes, which it binds too weakly or not at all. In rev-vdW-DF2, 7 differences between them of over 0.2 eV (0.61 on average) were 25% off, and 100% had the right sign. So rev-vdW-DF2 missed our pass mark (0.2 eV and 25%, with differences under 50% off and 85% right in sign). Trends between faces are barely tested. No measured case had a halogen, a precursor or a large ligand, or was on Mo or a compound. In all 26 whole reactions that were checked against tabulated enthalpies (of metal halides, carbonyls and RuO₄), all four methods put the way from the gaseous precursor to the film too far uphill, by a mean 1.6 to 1.9 eV a molecule (47% to 57% of the mean size). Their spread doesn't show this error, and how it's shared among the steps is unknown."], "members": [{"member": "Al₃Ta(110)", "note": "AlI* moves an atom of the slab by 0.86 Å, so it doesn't simply lie on the face as that was cut.", "rev-vdW-DF2": 0.62, "r²SCAN+rVV10": 0.8, "optB88-vdW": 0.62, "RPBE": 0.68}, {"member": "D0₂₃-ZrAl₃(110)", "rev-vdW-DF2": 0.3, "r²SCAN+rVV10": 0.24, "optB88-vdW": 0.33, "RPBE": 0.26}], "agreement": {"margin": 0.05, "all methods but RPBE": {"on_each_member's_sign": {"agree": 2, "disagree": 0}, "on_each_pair's_order": {"agree": 1, "disagree": 0}}, "all methods": {"on_each_member's_sign": {"agree": 2, "disagree": 0}, "on_each_pair's_order": {"agree": 1, "disagree": 0}}, "r²SCAN+rVV10 against rev-vdW-DF2": {"on_each_member's_sign": {"agree": 2, "disagree": 0}, "on_each_pair's_order": {"agree": 1, "disagree": 0}, "mean_difference": 0.06, "mean_absolute_difference_as_percent_of_the_mean_size": 26.1, "mean_absolute_difference_in_changes_between_members_as_percent_of_their_mean_size": 75.0}, "optB88-vdW against rev-vdW-DF2": {"on_each_member's_sign": {"agree": 2, "disagree": 0}, "on_each_pair's_order": {"agree": 1, "disagree": 0}, "mean_difference": 0.015, "mean_absolute_difference_as_percent_of_the_mean_size": 3.3, "mean_absolute_difference_in_changes_between_members_as_percent_of_their_mean_size": 9.4}, "RPBE against rev-vdW-DF2": {"on_each_member's_sign": {"agree": 2, "disagree": 0}, "on_each_pair's_order": {"agree": 1, "disagree": 0}, "mean_difference": 0.01, "mean_absolute_difference_as_percent_of_the_mean_size": 10.9, "mean_absolute_difference_in_changes_between_members_as_percent_of_their_mean_size": 31.3}}}, {"quantity": "the barrier, as the rise from the reactants to the highest of them, the top and the products, in eV", "methods_and_checks": ["Plane-wave PAW DFT. rev-vdW-DF2 made the structures and vibrations, from starts that learned potentials proposed, and r²SCAN+rVV10, optB88-vdW and RPBE are single points on those structures. optB88-vdW is close kin to rev-vdW-DF2, so their agreement shows little, and RPBE has no dispersion, so it binds large fragments too weakly. A star marks what is adsorbed. Each fragment is alone in its cell on a clean face, where a film that grows is crowded and rough. Energies are electronic, with no zero-point energy unless they say so. Against 15 barriers of small molecules on Ru, Rh, Ir and NiAl, derived from measurements (three are those of functionals that match molecular beams, one of them RPBE), the mean absolute error was 0.41 eV (46% of the mean size) in rev-vdW-DF2, 0.50 (55%) in r²SCAN+rVV10, 0.35 (39%) in optB88-vdW and 0.16 (18%) in RPBE. On average rev-vdW-DF2 put the 7 from the gas 0.56 eV (77%) too low, the 5 splittings on the surface 0.29 eV (31%) too low and the 3 recombinations 0.28 eV (22%) too high. In rev-vdW-DF2, 29 differences between them of over 0.2 eV (0.87 on average) were 58% off, and 86% had the right sign. So rev-vdW-DF2 missed our pass mark (0.2 eV and 25%, with differences under 50% off and 85% right in sign). RPBE met it. Trends between faces are barely tested. No measured case had a halogen, a precursor or a large ligand, or was on Mo or a silicide. In all 26 whole reactions that were checked against tabulated enthalpies (of metal halides, carbonyls and RuO₄), all four methods put the way from the gaseous precursor to the film too far uphill, by a mean 1.6 to 1.9 eV a molecule (47% to 57% of the mean size). Their spread doesn't show this error, and how it's shared among the steps is unknown."], "members": [{"member": "Al₃Ta(110)", "note": "AlI* moves an atom of the slab by 0.86 Å, so it doesn't simply lie on the face as that was cut. On a rigid slab the saddle has no imaginary mode, so its lowest one is left out of the rates.", "rev-vdW-DF2": 0.72, "r²SCAN+rVV10": 0.8, "optB88-vdW": 0.72, "RPBE": 0.71}, {"member": "D0₂₃-ZrAl₃(110)", "rev-vdW-DF2": 0.69, "r²SCAN+rVV10": 0.72, "optB88-vdW": 0.71, "RPBE": 0.77}], "agreement": {"margin": 0.05, "all methods but RPBE": {"on_each_member's_sign": {"agree": 2, "disagree": 0}, "on_each_pair's_order": {"agree": 0, "disagree": 0, "too_close_to_tell": 1}}, "all methods": {"on_each_member's_sign": {"agree": 2, "disagree": 0}, "on_each_pair's_order": {"agree": 0, "disagree": 1}}, "r²SCAN+rVV10 against rev-vdW-DF2": {"on_each_member's_sign": {"agree": 2, "disagree": 0}, "on_each_pair's_order": {"agree": 0, "disagree": 0, "too_close_to_tell": 1}, "mean_difference": 0.055, "mean_absolute_difference_as_percent_of_the_mean_size": 7.8, "mean_absolute_difference_in_changes_between_members_as_percent_of_their_mean_size": null}, "optB88-vdW against rev-vdW-DF2": {"on_each_member's_sign": {"agree": 2, "disagree": 0}, "on_each_pair's_order": {"agree": 0, "disagree": 0, "too_close_to_tell": 1}, "mean_difference": 0.01, "mean_absolute_difference_as_percent_of_the_mean_size": 1.4, "mean_absolute_difference_in_changes_between_members_as_percent_of_their_mean_size": null}, "RPBE against rev-vdW-DF2": {"on_each_member's_sign": {"agree": 2, "disagree": 0}, "on_each_pair's_order": {"agree": 0, "disagree": 0, "too_close_to_tell": 1}, "mean_difference": 0.035, "mean_absolute_difference_as_percent_of_the_mean_size": 6.4, "mean_absolute_difference_in_changes_between_members_as_percent_of_their_mean_size": null}}}]}